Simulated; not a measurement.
{"material": "amorphous ZrO₂", "defect": "interstitial Pt", "method": "These results are calculated by density functional theory, in the hybrid HSE06 unless a key names another functional. The film is modelled by 6 periodic cells, with no surface, which were chosen from 12 for a low energy and a wide gap. First the learned potential PET-MAD-S 1.6 quenched them from the melt at about 70 K/ps, with springs to keep hot anions from pairing. r²SCAN then aged each by keeping whichever of over 100 local disturbances lowered it, and r²SCAN+rVV10 relaxed it to zero stress. Plain r²SCAN then relaxed its atoms once more. Each site is a random hollow of a cell. The film only relaxes about the defect, and isn't melted or annealed with it, so an impurity that was there during growth may be bonded otherwise. The search can move the defect by a bond or more, and to another place at each charge. Our plane-wave PAW DFT code relaxed each charge at fixed volume and spin, first in r²SCAN (500 eV) from distorted starts and from the neighbouring charges' structures, and then in HSE06 (450 eV) from the best of those, and at some sites also from the bond that two holes make in the cell with nothing added, at Γ. Spin–orbit coupling and zero-point motion are left out. Charged cells have Kumagai and Oba's correction, and vertical levels that of Gake et al., both in our own code, with the film's dielectric constants from perturbation theory in r²SCAN, at Γ in one to three of its cells. A carrier that is trapped away from the defect gets a point charge of its own, even in a neutral cell. Where such a neutral has one pair and no spin, the defect's point charge is shifted by the dipole of the ions' moves. With a distant carrier the correction is rough, and can be off by more than the error stated below.", "known_error": "In our tests, mostly on vacancies, H and main-group guests in oxides and nitrides, a site's thermodynamic level in HSE06 moved by 0.05 eV in VASP at the same structures (root mean square), by 0.2 in a cell four times as large, and by 0.2 with 60% more starts, which moved a mean of six sites by 0.1. Most hardly moved, and a few by 1 eV or more. Those starts moved HSE06's vertical levels by 0.4 eV, and formation energies in both HSE06 and r²SCAN by 0.2, apart from two sites in Si₃N₄. Where we compared them, HSE06's gaps of such cells lay from about 1.5 eV under measured ones (SiO₂ and AlN) to about 1 over (Nb₂O₅), so whether a level near an edge is in a real film's gap isn't settled.", "check_against_measurements": "In HSE06, eleven vertical levels in amorphous oxides were 0.9 eV from measured absorption, photoemission and detrapping energies (root mean square), which misses our bar of 0.6, though an absorption also has the attraction that these leave out. The error in a change was 1.2 eV, against 2.1 for predicting none. HSE06's thermodynamic levels in two silicate glasses failed against redox potentials in melts: under 80% of pairs were in order, and changes were worse than predicting none. A melt compensates each charge and these cells don't, and the errors follow the defect's charge, by about 1 eV for each unit.", "definitions": "A level is the Fermi level at which two relaxed charges are equal in energy, whatever barrier lies between them. A vertical level keeps the atoms of its first charge, and has no attraction between electron and hole. Each method's edges are its own highest filled and lowest empty levels of the same cell with nothing added. They can be tail states, and they and the film's own traps can lie on the miscoordinated atoms that a fast quench leaves. U is the level at which a charge gains an electron less that at which it loses one. It is given only at sites where every carrier is on or beside the defect, and the spin on the Pt changes in both steps with no bond between anions made or broken, so its mean needn't be the difference of the mean levels. A carrier counts as spread if under about half of it lies in a sphere of 15 atoms' volume. So small a cell can't hold a shallow, hydrogen-like state. A state with no unpaired electron is spin-restricted. Each method has its own state of each charge, which is the lowest that it found before any correction, except that one with a spread carrier has to be 0.7 eV lower to count, and one with a carrier trapped elsewhere 0.5 eV. Charges that weren't tried can be lower, as the film itself can trap further carriers. A bond is any contact within 0.45 Å of the covalent radii's sum that no third atom bridges at over 80°. But two cations, or two anions, that have two N or O neighbours in common count as bonded only if they share a filled orbital near the gap. Formation energies have the Fermi level at the method's own valence edge, and exchange atoms with fcc Pt. They leave out what the glass itself gained, where undoing the defect shows a gain. If the Pt held all the change, its formal valence would be the charge.", "charges_tried": ["+4", "+3", "+2", "+1", "0", "−1"], "sites": 6, "levels": [{"charges": "+4/+3", "above_valence_edge_in_hse06_ev": null, "below_conduction_edge_in_hse06_ev": null, "above_valence_edge_by_site_in_hse06_ev": [1.45, 2.11, 1.92, null, 1.51, 0.69], "above_valence_edge_where_all_carriers_are_on_or_beside_the_defect_in_hse06_ev": null, "above_valence_edge_in_r2scan_ev": null, "notes_on_hse06": ["At 1 of the 6 sites a carrier lies mainly on the film's atoms beyond the defect's first neighbours at charge +4, in a trap that the film has anyway or that the defect made.", "At 1 of the 6 sites there is no value, as at charge +4 two holes may do better in the bond that they make in the cell with nothing added, which the search didn't settle."]}, {"charges": "+3/+2", "above_valence_edge_in_hse06_ev": {"mean": 1.03, "standard_deviation": 0.24, "sites": 6}, "below_conduction_edge_in_hse06_ev": {"mean": 4.18, "standard_deviation": 0.28, "sites": 6}, "above_valence_edge_by_site_in_hse06_ev": [1.01, 0.69, 1.29, 0.81, 1.18, 1.22], "above_valence_edge_in_r2scan_ev": {"mean": 0.42, "standard_deviation": 0.22, "sites": 6}}, {"charges": "+2/+1", "above_valence_edge_in_hse06_ev": {"mean": 3.33, "standard_deviation": 0.58, "sites": 6}, "below_conduction_edge_in_hse06_ev": {"mean": 1.87, "standard_deviation": 0.54, "sites": 6}, "above_valence_edge_by_site_in_hse06_ev": [2.99, 3.5, 3.59, 2.64, 3.01, 4.28], "above_valence_edge_in_r2scan_ev": {"mean": 2.4, "standard_deviation": 0.61, "sites": 6}}, {"charges": "+1/0", "above_valence_edge_in_hse06_ev": {"mean": 2.36, "standard_deviation": 0.37, "sites": 6}, "below_conduction_edge_in_hse06_ev": {"mean": 2.85, "standard_deviation": 0.31, "sites": 6}, "above_valence_edge_by_site_in_hse06_ev": [2.51, 2.27, 2.28, 1.84, 2.32, 2.97], "above_valence_edge_in_r2scan_ev": {"mean": 1.59, "standard_deviation": 0.41, "sites": 6}}, {"charges": "0/−1", "above_valence_edge_in_hse06_ev": {"mean": 4.55, "standard_deviation": 0.23, "sites": 6}, "below_conduction_edge_in_hse06_ev": {"mean": 0.66, "standard_deviation": 0.26, "sites": 6}, "above_valence_edge_by_site_in_hse06_ev": [4.23, 4.65, 4.91, 4.4, 4.48, 4.63], "above_valence_edge_in_r2scan_ev": {"mean": 3.65, "standard_deviation": 0.19, "sites": 6}, "notes_on_hse06": ["At 1 of the 6 sites the spin changes on the atoms beside the Pt, and hardly on the Pt itself."]}, {"charges": "+4/+2", "above_valence_edge_in_hse06_ev": null, "below_conduction_edge_in_hse06_ev": null, "above_valence_edge_by_site_in_hse06_ev": [1.23, 1.4, 1.61, null, 1.34, 0.96], "above_valence_edge_where_all_carriers_are_on_or_beside_the_defect_in_hse06_ev": null, "above_valence_edge_in_r2scan_ev": null, "notes_on_hse06": ["At 1 of the 6 sites a carrier lies mainly on the film's atoms beyond the defect's first neighbours at charge +4, in a trap that the film has anyway or that the defect made.", "At 1 of the 6 sites there is no value, as at charge +4 two holes may do better in the bond that they make in the cell with nothing added, which the search didn't settle."]}, {"charges": "+2/0", "above_valence_edge_in_hse06_ev": {"mean": 2.85, "standard_deviation": 0.45, "sites": 6}, "below_conduction_edge_in_hse06_ev": {"mean": 2.36, "standard_deviation": 0.4, "sites": 6}, "above_valence_edge_by_site_in_hse06_ev": [2.75, 2.88, 2.93, 2.24, 2.66, 3.62], "above_valence_edge_in_r2scan_ev": {"mean": 1.99, "standard_deviation": 0.5, "sites": 6}}], "vertical_levels": [{"from_charge": "+4", "to_charge": "+3", "above_valence_edge_in_hse06_ev": null, "below_conduction_edge_in_hse06_ev": null, "above_valence_edge_by_site_in_hse06_ev": [null, 4.26, 3.8, null, 3.82, 1.62], "notes_on_hse06": ["At 2 of the 6 sites there is no value, as a carrier lay away from the defect, the orbital nearest the gap wasn't the defect's, the changed state wasn't found on it, a calculation failed, or a relaxed state is in doubt. Any mean leaves such sites out."]}, {"from_charge": "+3", "to_charge": "+4", "above_valence_edge_in_hse06_ev": {"mean": -0.43, "standard_deviation": 0.19, "sites": 6}, "below_conduction_edge_in_hse06_ev": {"mean": 5.63, "standard_deviation": 0.17, "sites": 6}, "above_valence_edge_by_site_in_hse06_ev": [-0.65, -0.32, -0.31, -0.69, -0.31, -0.27], "notes_on_hse06": ["At all 6 sites it lies within the valence band."]}, {"from_charge": "+3", "to_charge": "+2", "above_valence_edge_in_hse06_ev": {"mean": 2.26, "standard_deviation": 0.31, "sites": 6}, "below_conduction_edge_in_hse06_ev": {"mean": 2.95, "standard_deviation": 0.25, "sites": 6}, "above_valence_edge_by_site_in_hse06_ev": [2.33, 2.31, 2.59, 1.74, 2.49, 2.1]}, {"from_charge": "+2", "to_charge": "+3", "above_valence_edge_in_hse06_ev": {"mean": -0.02, "standard_deviation": 0.22, "sites": 6}, "below_conduction_edge_in_hse06_ev": {"mean": 5.22, "standard_deviation": 0.28, "sites": 6}, "above_valence_edge_by_site_in_hse06_ev": [-0.26, -0.21, 0.17, -0.09, -0.02, 0.31], "notes_on_hse06": ["At 4 of the 6 sites it lies within the valence band."]}, {"from_charge": "+2", "to_charge": "+1", "above_valence_edge_in_hse06_ev": {"mean": 4.72, "standard_deviation": 0.25, "sites": 4}, "below_conduction_edge_in_hse06_ev": {"mean": 0.5, "standard_deviation": 0.23, "sites": 4}, "above_valence_edge_by_site_in_hse06_ev": [4.48, 5.06, null, 4.63, 4.69, null], "notes_on_hse06": ["At 2 of the 6 sites there is no value, as a carrier lay away from the defect, the orbital nearest the gap wasn't the defect's, the changed state wasn't found on it, or a calculation failed. Any mean leaves such sites out."]}, {"from_charge": "+1", "to_charge": "+2", "above_valence_edge_in_hse06_ev": {"mean": 1.06, "standard_deviation": 0.88, "sites": 6}, "below_conduction_edge_in_hse06_ev": {"mean": 4.15, "standard_deviation": 0.83, "sites": 6}, "above_valence_edge_by_site_in_hse06_ev": [1.39, 0.83, 0.43, 0.17, 0.88, 2.65]}, {"from_charge": "+1", "to_charge": "0", "above_valence_edge_in_hse06_ev": {"mean": 3.58, "standard_deviation": 0.38, "sites": 5}, "below_conduction_edge_in_hse06_ev": {"mean": 1.63, "standard_deviation": 0.32, "sites": 5}, "above_valence_edge_by_site_in_hse06_ev": [4.17, 3.4, 3.45, 3.18, 3.67, null], "notes_on_hse06": ["At 1 of the 6 sites there is no value, as a carrier lay away from the defect, the orbital nearest the gap wasn't the defect's, the changed state wasn't found on it, or a calculation failed. Any mean leaves such sites out."]}, {"from_charge": "0", "to_charge": "+1", "above_valence_edge_in_hse06_ev": {"mean": 1.11, "standard_deviation": 0.24, "sites": 6}, "below_conduction_edge_in_hse06_ev": {"mean": 4.1, "standard_deviation": 0.21, "sites": 6}, "above_valence_edge_by_site_in_hse06_ev": [1.31, 1.2, 1.33, 0.83, 1.19, 0.79]}, {"from_charge": "−1", "to_charge": "0", "above_valence_edge_in_hse06_ev": {"mean": 2.85, "standard_deviation": 0.64, "sites": 6}, "below_conduction_edge_in_hse06_ev": {"mean": 2.36, "standard_deviation": 0.63, "sites": 6}, "above_valence_edge_by_site_in_hse06_ev": [2.49, 3.22, 3.98, 2.26, 2.69, 2.46]}], "u_by_charge_in_hse06_ev": {"+3": null, "+2": {"mean": 2.3, "standard_deviation": 0.52, "sites": 6}, "+1": {"mean": -0.97, "standard_deviation": 0.36, "sites": 6}, "0": {"mean": 2.1, "standard_deviation": 0.4, "sites": 5}}, "states_in_hse06": [{"charge": "+4", "sites_by_where_its_carriers_lie": null, "sites_where_it_is_the_lowest_of_the_charges_tried_somewhere_in_the_gap": 5, "sites_where_the_lowest_charge_is_unknown_as_one_has_no_energy": 1, "sites_by_unpaired_electrons": null, "sites_by_element_with_most_spin": null, "sites_with_a_new_bond_between_anions": null, "spin_on_the_added_Pt_where_the_state_has_unpaired_electrons": null, "bonds_of_the_added_Pt": null, "formation_energy_in_r2scan_ev": null}, {"charge": "+3", "sites_by_where_its_carriers_lie": {"on or beside the defect": 6}, "sites_where_it_is_the_lowest_of_the_charges_tried_somewhere_in_the_gap": 1, "sites_where_the_lowest_charge_is_unknown_as_one_has_no_energy": 1, "sites_by_unpaired_electrons": {"1": 6}, "sites_by_element_with_most_spin": {"Pt": 6}, "spin_on_the_added_Pt_where_the_state_has_unpaired_electrons": {"mean": 0.56, "standard_deviation": 0.04, "sites": 6}, "bonds_of_the_added_Pt": {"O": {"mean_number": 4.7, "mean_length_angstrom": 2.03}}, "formation_energy_in_r2scan_ev": {"mean": -2.06, "standard_deviation": 1.13, "sites": 6}}, {"charge": "+2", "sites_by_where_its_carriers_lie": {"on or beside the defect": 6}, "sites_where_it_is_the_lowest_of_the_charges_tried_somewhere_in_the_gap": 5, "sites_where_the_lowest_charge_is_unknown_as_one_has_no_energy": 1, "sites_by_unpaired_electrons": {"0": 6}, "bonds_of_the_added_Pt": {"O": {"mean_number": 4.0, "mean_length_angstrom": 2.02}}, "formation_energy_in_r2scan_ev": {"mean": -1.64, "standard_deviation": 0.95, "sites": 6}}, {"charge": "+1", "sites_by_where_its_carriers_lie": {"on or beside the defect": 6}, "sites_where_it_is_the_lowest_of_the_charges_tried_somewhere_in_the_gap": 0, "sites_where_the_lowest_charge_is_unknown_as_one_has_no_energy": 1, "sites_by_unpaired_electrons": {"1": 6}, "sites_by_element_with_most_spin": {"Pt": 6}, "spin_on_the_added_Pt_where_the_state_has_unpaired_electrons": {"mean": 0.67, "standard_deviation": 0.06, "sites": 6}, "bonds_of_the_added_Pt": {"O": {"mean_number": 3.3, "mean_length_angstrom": 2.15}, "Zr": {"mean_number": 0.8, "mean_length_angstrom": 2.75}}, "formation_energy_in_r2scan_ev": {"mean": 0.76, "standard_deviation": 0.41, "sites": 6}}, {"charge": "0", "sites_by_where_its_carriers_lie": {"on or beside the defect": 6}, "sites_where_it_is_the_lowest_of_the_charges_tried_somewhere_in_the_gap": 5, "sites_where_the_lowest_charge_is_unknown_as_one_has_no_energy": 1, "sites_by_unpaired_electrons": {"0": 6}, "bonds_of_the_added_Pt": {"O": {"mean_number": 2.3, "mean_length_angstrom": 2.07}, "Zr": {"mean_number": 1.5, "mean_length_angstrom": 2.73}}, "formation_energy_in_r2scan_ev": {"mean": 2.35, "standard_deviation": 0.39, "sites": 6}}, {"charge": "−1", "sites_by_where_its_carriers_lie": {"on or beside the defect": 6}, "sites_where_it_is_the_lowest_of_the_charges_tried_somewhere_in_the_gap": 5, "sites_where_the_lowest_charge_is_unknown_as_one_has_no_energy": 1, "sites_by_unpaired_electrons": {"1": 6}, "sites_by_element_with_most_spin": {"Pt": 5, "Zr": 1}, "spin_on_the_added_Pt_where_the_state_has_unpaired_electrons": {"mean": 0.37, "standard_deviation": 0.13, "sites": 6}, "bonds_of_the_added_Pt": {"Zr": {"mean_number": 2.5, "mean_length_angstrom": 2.78}, "O": {"mean_number": 1.7, "mean_length_angstrom": 2.19}}, "formation_energy_in_r2scan_ev": {"mean": 5.99, "standard_deviation": 0.34, "sites": 6}}], "film": {"cells": 6, "atoms_in_a_cell": {"O": 72, "Zr": 36}, "atoms_of_all_its_cells_by_number_of_bonds_in_r2scan": {"O": {"2": 12, "3": 262, "4": 156, "5": 2}, "Zr": {"5": 6, "6": 79, "7": 109, "8": 21, "9": 1}}, "density_in_r2scan_rvv10_g_per_cm3": 5.51, "static_dielectric_constant_in_r2scan": 21.55, "electronic_dielectric_constant_in_r2scan": 4.72, "gap_in_hse06_ev": 5.21, "gap_in_r2scan_ev": 4.05, "cells_found_to_trap_one_hole_stably_with_nothing_added_in_hse06": "6 of 6", "level_of_that_hole_above_valence_edge_in_hse06_ev": {"mean": 0.97, "standard_deviation": 0.06, "sites": 6}, "cells_found_to_trap_one_electron_stably_with_nothing_added_in_hse06": "6 of 6", "level_of_that_electron_above_valence_edge_in_hse06_ev": {"mean": 4.61, "standard_deviation": 0.12, "sites": 6}}, "run_times": ["a batch of r²SCAN relaxations in our DFT code, 231 runs (108 to 109 atoms): 10 to 777 s each on 16 vCPUs (AMD EPYC, Intel Xeon).", "a batch of HSE06 relaxations in our DFT code, 52 runs (108 to 109 atoms): 33 to 630 s each on 16 vCPUs (AMD EPYC).", "a batch of HSE06 single points in our DFT code, 6 runs (109 atoms): 510 to 682 s each on 16 vCPUs (AMD EPYC).", "a further HSE06 relaxation in our DFT code, 2 runs (109 atoms): 60 to 167 s each on 16 vCPUs (Intel Xeon).", "a further r²SCAN relaxation in our DFT code (109 atoms): 63 s on 16 vCPUs (Intel Xeon)."]}